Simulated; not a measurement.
{"formula": "Ag3CuF6", "space_group": "P2_1/c", "property": "band gap and magnetic moments under pressure", "method": {"name": "r²SCAN, from cells of slightly less and more volume with the shape and atoms relaxed, at 0 K", "program": "dft", "known_error": "In our tests of r²SCAN on nine mostly stiff crystals without moments, the gap's dE/d ln V was on average 1.0 eV from the measured one and its dE/dP 7 meV per GPa, though a soft crystal's error per GPa can be many times that, and those tests say nothing of a magnet's slopes."}, "notes": ["The remaining notes are on the crystal's structure and ground state.", "r²SCAN can choose the wrong magnetic order, or give one to a crystal that really has none."], "caution": "Some of these results are doubtful; see the notes after them.", "values": {"gap_slope_with_pressure_meV_per_GPa": -13.3, "gap_slope_with_log_volume_eV": 1.0, "least_direct_gap_slope_with_log_volume_eV": 0.47, "log_moment_slope_with_log_volume": 0.21, "hydrostatic_bulk_modulus_GPa": 75.0}, "structure": {"cell": {"a": 5.666, "b": 5.894, "c": 9.676, "beta": 123.96}, "sites": [["Ag", "2a", 0, 0, 0], ["Ag", "4e", 0.2226, 0.0597, 0.7472], ["Cu", "2d", 0.5, 0, 0.5], ["F", "4e", 0.1752, 0.1744, 0.4522], ["F", "4e", 0.2715, 0.7294, 0.4334], ["F", "4e", 0.3903, 0.0477, 0.2754]], "relaxed_in": "r²SCAN", "starting_structure": "a calculated one from the Open Quantum Materials Database"}, "ground_state": {"method": "r²SCAN", "program": "dft", "energy_above_hull_meV_per_atom": 0, "band_gap_eV": 0.66, "magnetic_order": "antiferromagnetic"}, "notes_on_the_results": {"notes": ["With 2% less and more volume (steps of 0.02 in ln V), and the shape and atoms relaxed, in the same magnetic order, the pressure changes by +1.55 and −1.45 GPa, which is a bulk modulus of 75.0 GPa. Each 1% of volume changes a by 0.45%, b by −0.01% and c by 0.83%, and the angles too.", "The r²SCAN gap changes by −21 meV when squeezed and by +19 meV when stretched, so dE/d ln V is 1.00 eV and dE/dP is −13.3 meV per GPa.", "The least direct gap changes by −11 meV when squeezed and by +8 meV when stretched, so its dE/d ln V is 0.47 eV and its dE/dP is −6.3 meV per GPa.", "The integral of the spin density's size, which is 0.19 μB per atom, changes by −0.35% when squeezed and by +0.48% when stretched, so d ln m/d ln V is 0.21.", "A slope of under 1 eV in the volume is within the method's error, so even its sign is unsure.", "The remaining notes are on the crystal's structure and ground state.", "Without a U, the gap in r²SCAN of a compound with moments on an open d shell can be several times too narrow."]}, "run_times": {"this_property": ["r²SCAN relaxation in a fixed cell, 9 runs (40 atoms, 84 k-points, spin-polarised): from 90 s (2 steps) to 3.1 min (4 steps) on 16 vCPUs (AMD EPYC), summing to 23 min.", "r²SCAN single point with band energies, 3 runs (40 atoms, 84 k-points, spin-polarised): from 81 s (bands at 43 k-points) to 2.3 min (bands at 44 k-points) on 16 vCPUs (AMD EPYC), summing to 5.8 min.", "Together these used 7.7 vCPU-hours."]}}